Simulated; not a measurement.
{"formula": "GdGaO3", "space_group": "Pnma", "property": "surface energy and band edges", "of": {"face": "(1 1 0)", "termination": "O, with half a plane of O at 0.12 Å and Gd at 0.40 Å beneath it as cut"}, "method": {"name": "r²SCAN on a slab", "program": "dft", "known_error": "Magnets with a gap are untested, and on ten faces of other crystals ionisation energies were on average 0.8 eV too low in r²SCAN and 0.4 eV off in HSE06, and up to 1.7 and 1.1 too low."}, "notes": ["The slab was started in the crystal's magnetic order, and no other was tried at the face.", "The band edges are the crystal's own, and leave out the face's states in the gap.", "The moments are sizes, for each element's outermost atoms, however deep those lie. Each is within a sphere whose radius is about 0.4 of its atom's shortest bond, so a change in that bond at the face changes the value by that alone.", "The cut isn't flat, but goes round some atoms.", "The cut breaks 16.0 Gd–O (2.32 to 2.67 Å) and 12.0 Ga–O (1.98 to 2.01 Å) bonds per nm², for the two new faces together.", "The slab's atoms weren't shaken in DFT, so any distortion that orders the orbitals at the face may have been missed. In our tests with a U on six faces whose ions have a choice of orbitals, shaking lowered two surface energies, by 12 and 23%.", "The slab is bare and stoichiometric. A learned potential (PET-OMat, with Tb for Gd) chose its cut and starting positions, from which r²SCAN relaxed it, with its middle held. A reconstruction may have been missed.", "The remaining notes are on the crystal's structure and ground state.", "The gap in r²SCAN is typically 20 to 30% too narrow, by our tests.", "r²SCAN can choose the wrong magnetic order, or give one to a crystal that really has none."], "caution": "The crystal's structure or ground state is in some doubt; see the notes after the results.", "structure": {"cell": {"a": 5.539, "b": 7.613, "c": 5.322}, "sites": [["Gd", "4c", 0.0604, 0.25, 0.4845], ["Ga", "4a", 0, 0, 0], ["O", "4c", 0.4715, 0.25, 0.5965], ["O", "8d", 0.2009, 0.5502, 0.7005]], "relaxed_in": "r²SCAN", "starting_structure": "a calculated one from the Materials Project", "slab": {"atoms": 100, "thickness_A": 22.4, "surface_cell": {"a": 5.32, "b": 9.42, "gamma": 90.0}}}, "values": {"surface_energy_J_per_m2": 1.58, "ionisation_energy_eV": 7.07, "electron_affinity_eV": 2.42, "gap_at_face_eV": 3.68, "filled_surface_states_above_valence_top_eV": 0.57, "empty_surface_states_below_conduction_bottom_eV": 0.39, "tensile_surface_stress_averaged_over_directions_N_per_m": -0.1, "outer_atoms_move_out_from_slab_middle_A": {"O": -0.08}, "moment_within_spheres_of_topmost_atoms_μB": {"Gd": 6.79}, "their_moment_within_spheres_in_the_crystal_μB": {"Gd": 6.86}}, "ground_state": {"method": "r²SCAN", "program": "dft", "energy_above_hull_meV_per_atom": 24, "magnetic_order": "antiferromagnetic"}, "notes_on_the_results": {"notes": ["A calculation of the band edges in HSE06 failed.", "The remaining notes are on the crystal's structure and ground state.", "Learned potentials relaxed some other structures of this formula and put them higher, and DFT didn't calculate them, so one may still be lower."]}, "run_times": {"this_property": ["The learned potential PET-OMat, first guess at the structure, which DFT may not use (20 atoms): 13 s on 4 vCPUs (AMD EPYC).", "The learned potential PET-OMat, screening and relaxations of candidate slabs, 5 runs: from 51 s (at most 96 atoms, 1 face) to 4.1 min (at most 96 atoms, 11 faces) on 16 vCPUs, summing to 14 min.", "r²SCAN relaxation in a fixed cell, 6 runs (spin-polarised, cell with vacuum): from 3.7 min (40 atoms, 12 k-points, 6 steps) to 33 min (100 atoms, 8 k-points, 6 steps) on 16 vCPUs (AMD EPYC), summing to 85 min.", "r²SCAN single point, 8 runs (spin-polarised, cell with vacuum): from 57 s (40 atoms, 12 k-points) to 10 min (100 atoms, 12 k-points) on 16 vCPUs, summing to 26 min.", "r²SCAN single point, 4 runs (spin-polarised): from 1.9 min (20 atoms, 60 k-points) to 3.5 min (40 atoms, 6 k-points, cell with vacuum) on 4 vCPUs (Intel Xeon), summing to 9.4 min.", "r²SCAN single point with band energies, 3 runs (12 k-points, spin-polarised, cell with vacuum): from 7.7 min (60 atoms, bands at 29 k-points) to 42 min (100 atoms, bands at 18 k-points) on 16 vCPUs, summing to 62 min.", "r²SCAN single point with band energies, 2 runs (20 atoms, bands at 1 k-point, spin-polarised): 31 s (24 k-points) and 36 s (32 k-points) on 4 vCPUs (AMD EPYC).", "HSE06 single point with band energies (20 atoms, 24 k-points, bands at 3 k-points, spin-polarised): 4.2 min on 16 vCPUs (AMD EPYC).", "HSE06 single point, 2 runs (40 atoms, 6 k-points, spin-polarised, cell with vacuum): 19 to 29 min each on 16 vCPUs (AMD EPYC).", "HSE06 single point, unfinished (60 atoms, 6 k-points, spin-polarised, cell with vacuum): 5.0 h on 16 vCPUs (AMD EPYC).", "Together these used 144 vCPU-hours.", "These runs were for 3 cuts of its faces together."]}}